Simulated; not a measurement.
{"formula": "SrLa5Se8", "space_group": "I-4", "property": "electric field gradients and quadrupole couplings", "method": {"name": "r²SCAN+rVV10", "program": "dft", "known_error": "In our tests on 74 crystals, 83 quadrupole couplings of various elements lay typically 10% from the measured ones, and within 25% four times in five, though small ones can be far off."}, "notes": ["The gradients are for atoms at rest. Vzz is the tensor's principal value of largest size. A coupling is the size of eQVzz/h, for the isotope's tabulated quadrupole moment Q (Stone, IAEA, INDC(NDS)-0833, 2021). A site's number counts its element's sites in the structure's order."], "caution": "Some of these results are doubtful; see the notes after them.", "values": {"sites": {"Sr": {"Vzz_1e21_V_per_m2": 2.96, "asymmetry": 0.0, "isotope": "87Sr", "quadrupole_coupling_size_MHz": 21.9, "highest_NQR_line_MHz": 3.64}, "La1": {"Vzz_1e21_V_per_m2": 3.95, "asymmetry": 0.0, "Vzz_axis": "along c", "isotope": "139La", "quadrupole_coupling_size_MHz": 19.7, "highest_NQR_line_MHz": 4.21}, "La2": {"Vzz_1e21_V_per_m2": 5.34, "asymmetry": 0.28, "Vzz_axis": "at 78° to its shortest bond (to Se)", "isotope": "139La", "quadrupole_coupling_size_MHz": 26.6, "highest_NQR_line_MHz": 5.65}, "Se1": {"Vzz_1e21_V_per_m2": 3.27, "asymmetry": 0.31}, "Se2": {"Vzz_1e21_V_per_m2": -2.95, "asymmetry": 0.71}}}, "structure": {"cell": {"a": 9.095, "c": 9.073}, "sites": [["Sr", "2a", 0, 0, 0], ["La", "2c", 0, 0.5, 0.25], ["La", "8g", 0.1274, 0.2499, 0.6285], ["Se", "8g", 0.0741, 0.3273, 0.9507], ["Se", "8g", 0.0756, 0.1768, 0.3055]], "relaxed_in": "r²SCAN+rVV10", "starting_structure": "a calculated one from the Alexandria database"}, "ground_state": {"method": "r²SCAN+rVV10", "program": "dft", "energy_above_hull_meV_per_atom": 5, "magnetic_order": "none"}, "notes_on_the_results": {"notes": ["At Sr, Se1 and Se2, a coarser mesh of k-points may change the gradient by up to a quarter, or by 0.04 × 10²¹ V/m² where it is small.", "The remaining notes are on the crystal's structure and ground state.", "The ground state's Fermi level lies about 0.4 eV above a gap of about 2.1 eV, with 1 electron between them for every 14 atoms."]}, "run_times": {"this_property": ["r²SCAN+rVV10 single point with electric field gradients, 2 runs (14 atoms): 21 s (256 k-points) and 40 s (500 k-points) on 16 vCPUs (AMD EPYC)."]}}